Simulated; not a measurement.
{"formula": "ScVF6", "space_group": "Fm-3m", "property": "band gap", "method": {"name": "HSE06, without phonons or spin–orbit coupling", "program": "dft", "known_error": "In our tests on 44 magnetic insulators of 3d metals, HSE06 missed the measured gap, mostly an edge of absorption, by 0.7 eV on average, and was usually too wide."}, "notes": ["Whether the gap is direct is judged in the zone of the magnetic cell, which is twice as large as the crystal's primitive cell and folds its bands.", "Excitations within a partly filled d shell can absorb light far below this gap.", "The remaining notes are on the crystal's structure and ground state.", "r²SCAN+U can choose the wrong magnetic order, or give one to a crystal that really has none."], "values": {"band_gap_eV": 3.56, "gap_type": "indirect", "least_direct_gap_eV": 3.73, "sizes_of_the_largest_moments_within_atomic_spheres_μB": {"V": 1.55}}, "structure": {"cell": {"a": 7.9}, "sites": [["Sc", "4a", 0, 0, 0], ["V", "4b", 0.5, 0.5, 0.5], ["F", "24e", 0.2547, 0, 0]], "relaxed_in": "r²SCAN+U (U = 1 eV on V)", "starting_structure": "a calculated one, made by putting other elements into a structure from the Materials Project or the Crystallography Open Database and relaxing it with the learned potential PET-OMat"}, "ground_state": {"method": "r²SCAN+U", "program": "dft", "energy_above_hull_meV_per_atom": 6, "band_gap_eV": 1.76, "magnetic_order": "antiferromagnetic"}, "run_times": {"this_property": ["HSE06 single point with band energies (16 atoms, 30 k-points, bands at 5 k-points, spin-polarised): 59 s on 16 vCPUs (AMD EPYC)."]}}